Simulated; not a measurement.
{"formula": "ScPd5B", "space_group": "P4/mmm", "property": "optical response and colour of a metal", "method": {"name": "r²SCAN", "program": "dft", "known_error": "In our tests on 21 metals, its reflectance near 633 nm missed the measured one by 4 percentage points in the median, but by 19 to 28 in copper, TiN and AuAl₂, and in an earlier test by 38 in VN."}, "notes": ["The spectrum is that of independent particles, without local fields or spin–orbit coupling. The free electrons' damping isn't calculated, but taken as 0.1 eV. The transitions between bands are smeared by 0.1 eV, and their lifetimes, which would smooth peaks and dips, are left out.", "A reflectance is a flat surface's at normal incidence, and the colour is that of its mirror reflection in daylight. They and ε are means over polarisations. The film is free-standing and has that mean ε, and the sunlight is AM1.5G. The sphere is far smaller than the wavelength, and a value for a range is a mean over photon energy. The dip is the lowest clear local minimum from 390 to 750 nm, and its place is only rough.", "The lowest plasmon is taken as the first energy at which ε₁ rises through zero with an ε₂ under 2, or under 5 if that zero is sharp. The strongest peak of energy loss can lie far higher. Over 8 eV ε₁ often grazes zero, so the plasmon can be many eV wide, and another zero could have counted. Its energy hasn't been tested against measurement."], "values": {"unscreened_plasma_energy_of_free_electrons_eV": 4.0, "least_unscreened_plasma_energy_over_polarisations_eV": 3.71, "polarisation_of_plasmon_and_onset": "across c", "lowest_plasmon_eV": 9.39, "interband_onset_eV": null, "reflectance_percent": {"450 nm": 58, "550 nm": 50, "633 nm": 47, "650 nm": 48}, "permittivity_at_633_nm": {"ε1": 9.9, "ε2": 19}, "dip_in_reflectance": {"wavelength_nm": 610, "reflectance_percent": 47}, "interband_ε2": {"0.5 eV": 20, "0.75 eV": 20, "1 eV": 23, "1.25 eV": 26, "1.5 eV": 20, "2 eV": 18, "3 eV": 19, "5 eV": 10}, "colour_CIELAB": {"L*": 76, "a*": -2, "b*": -7, "C*": 7}, "sunlight_absorbed_by_an_opaque_piece_percent": 47, "daylight_through_a_10_nm_film_percent": 19, "width_of_hyperbolic_range_eV": 0.0, "absorption_of_a_small_sphere_in_water_um2_per_um3": {"400 to 700 nm": 9.7, "700 to 1350 nm": 4.9}, "mean_interband_ε2_from_800_to_2500_nm": 22}, "structure": {"cell": {"a": 3.821, "c": 6.852}, "sites": [["Sc", "1a", 0, 0, 0], ["Pd", "1c", 0.5, 0.5, 0], ["Pd", "4i", 0, 0.5, 0.3068], ["B", "1d", 0.5, 0.5, 0.5]], "relaxed_in": "r²SCAN", "starting_structure": "a calculated one from the Alexandria database"}, "ground_state": {"method": "r²SCAN", "program": "dft", "energy_above_hull_meV_per_atom": 61, "magnetic_order": "none"}, "notes_on_the_results": {"notes": ["The free electrons' plasma energy is 4.00 eV (4.1 across c and 3.7 along c). The plasmon is given for light polarised across c, where the crystal conducts best. That polarisation's ε₁ first rises through zero at 0.73 eV, but with an ε₂ of 19 that is too damped to count as a plasmon. The lowest zero that is sharp, or has little loss, is the plasmon at 9.39 eV.", "Up to 8 eV, the mean ε₂ of the transitions between bands has local peaks of 26 at 1.2 eV and 29 at 2.5 eV. For light polarised across c, the ε₂ of the transitions between bands is already over 1 at 0.3 eV, the lowest energy that is looked at, so no onset is given. A clear window, in which it stays under 1 just above the plasmon, is looked for only where the plasmon lies under 5 eV.", "At 633 nm, depending on the polarisation, it reflects 48% across c and 46% along c, a contrast of 3 points by the unrounded values.", "The absorption of a small sphere of it in water has no strong, clear peak between 0.5 and 5 eV, but rises to 51 μm² per μm³ by 5 eV. The sphere's plasmon needs ε₁ near −3.5 and a small ε₂.", "From 1.31 eV to 1.62 eV, ε₁ is negative for one polarisation and positive for another, and that is the widest of several such stretches. But to count as hyperbolic it has to be larger in size than ε₂ in both, and no such range is 0.05 eV wide. Within that stretch it comes nearest at 1.48 eV, where ε is 11 + 20i across c and −2.8 + 23i along c."]}, "run_times": {"this_property": ["r²SCAN single point with independent-particle optics (7 atoms, 576 k-points, 115 bands, k·p interpolation between the k-points): 76 s on 4 vCPUs (Intel Xeon)."]}}